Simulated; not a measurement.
{"material": "amorphous Sr₀.₆Hf₀.₄O₁.₄ on 4H-SiC", "family": "amorphous insulators on GaN and silicon carbide", "design": {"channel": "4H-SiC", "host": "Sr", "guest": "Hf", "share": 0.4, "nitrogen": 0}, "what": "one periodic stack of amorphous Sr₀.₆Hf₀.₄O₁.₄ and 4H-SiC(0001), with two interfaces", "formula": "Hf16Sr24C120H24O68Si120", "method": "Quenched from the melt with the learned potential PET-MAD, and partly relaxed in r²SCAN with the channel's inner planes held. The barriers use this stack's line-up, HSE06 edges for the channel, and dielectric-dependent PBE0 edges for the vibrating glass. The channel is two mirrored halves, whose backs are capped with hydrogen and face each other across a gap.", "check_against_measurements": {"summary": "Barriers for holes were compared with 18 photoemission values from three groups, mostly of simple oxides on GaN. A change of insulator within one group's values was 0.63 eV off, against 1.03 eV for predicting no change, but among the metal oxides alone it was hardly better than predicting no change. Barriers for electrons failed the same check (1.6 eV off, no better than no change), and oxynitrides, the interface's own dipole and the other properties are unchecked.", "properties": {"barrier for holes": {"bar": "missed, with an error in a change of 0.63 eV, where 0.5 was allowed and predicting no change gives 1.03", "least_change_taken_as_resolved": "0.65 eV"}}, "failed": {"barrier for electrons": "an error in a change of 1.63 eV, against a bar of 0.50 and 1.60 for predicting no change"}}, "known_limit": "Against 12 measured cases on GaN and SiC, ten of this method's conduction edges were within about 0.8 eV, as often high as low. MgO's was about 3 eV too low, and that of an oxide of Al and Ti 1.5 eV too high. So a change in the barrier for electrons between insulators was no better than predicting none.", "caveats": ["By our own rule, a cell is partly crystallised if its cations' strongest Bragg peak is over half a perfect crystal's. Glassy ones have 0.15 to 0.4 of it, and some lie between.", "The hybrid's gaps of these glasses can miss those of real films by about 2 eV either way. Silica's is 9.9 eV against a measured 8.9 (Afanas'ev and Stesmans, 2000), and MgO's barriers on GaN are 2.3 eV for holes and 0.1 for electrons, against a measured 1.2 and 2.8 (Supardan and colleagues, 2019)."], "quench_ps": 13.8, "partly_crystallised": false, "strongest_bragg_peak_of_the_cations": 0.31, "barriers_ev": {"electrons": 0.398, "holes": 2.034}, "r2scan_gap_at_one_k_point_ev": 1.933, "largest_force_left_ev_angstrom": 0.181, "structure_from_learned_potential": {"lattice_angstrom": [[9.228, 5.328, 0.0], [-9.228, 5.328, 0.0], [0.0, 0.0, 48.585]], "sites_fractional": [["Si", 0.0025, 0.5069, 0.5651], ["Si", 0.1671, 0.8374, 0.5666], ["Si", 0.9969, 0.9975, 0.5642], ["Si", 0.1629, 0.3325, 0.5643], ["Si", 0.3348, 0.6708, 0.5648], ["Si", 0.329, 0.1682, 0.5648], ["Si", 0.4998, 0.5001, 0.555], ["Si", 0.6676, 0.8414, 0.5641], ["Si", 0.5, 0.0048, 0.5673], ["Si", 0.671, 0.3379, 0.5654], ["Si", 0.8327, 0.6681, 0.5649], ["Si", 0.8347, 0.1725, 0.5643], ["C", 0.1683, 0.6705, 0.5518], ["C", 0.3339, 0.0044, 0.5524], ["C", 0.1641, 0.1677, 0.5511], ["C", 0.3311, 0.4995, 0.5513], ["C", 0.4997, 0.838, 0.5517], ["C", 0.5003, 0.3327, 0.5513], ["C", 0.6663, 0.6702, 0.551], ["C", 0.8343, 0.0043, 0.551], ["C", 0.6663, 0.1697, 0.5519], ["C", 0.8348, 0.5032, 0.5514], ["C", 0.9984, 0.8329, 0.5515], ["C", 0.002, 0.3392, 0.5513], ["Si", 0.1668, 0.668, 0.5129], ["Si", 0.3333, 0.0002, 0.5133], ["Si", 0.1656, 0.1661, 0.5124], ["Si", 0.3317, 0.4998, 0.5115], ["Si", 0.4996, 0.8353, 0.5129], ["Si", 0.5001, 0.3317, 0.5116], ["Si", 0.6677, 0.6683, 0.5115], ["Si", 0.8334, 0.0011, 0.5124], ["Si", 0.6663, 0.1668, 0.513], ["Si", 0.8344, 0.5005, 0.5126], ["Si", 0.0002, 0.833, 0.5128], ["Si", 0.0, 0.3343, 0.5125], ["C", 0.1667, 0.5, 0.4994], ["C", 0.3333, 0.8333, 0.4994], ["C", 0.1667, 1.0, 0.4994], ["C", 0.3333, 0.3333, 0.4994], ["C", 0.5, 0.6667, 0.4994], ["C", 0.5, 0.1667, 0.4994], ["C", 0.6667, 0.5, 0.4994], ["C", 0.8333, 0.8333, 0.4994], ["C", 0.6667, 1.0, 0.4994], ["C", 0.8333, 0.3333, 0.4994], ["C", 0.0, 0.6667, 0.4994], ["C", 0.0, 0.1667, 0.4994], ["Si", 0.1667, 0.5, 0.4604], ["Si", 0.3333, 0.8333, 0.4604], ["Si", 0.1667, 1.0, 0.4604], ["Si", 0.3333, 0.3333, 0.4604], ["Si", 0.5, 0.6667, 0.4604], ["Si", 0.5, 0.1667, 0.4604], ["Si", 0.6667, 0.5, 0.4604], ["Si", 0.8333, 0.8333, 0.4604], ["Si", 0.6667, 1.0, 0.4604], ["Si", 0.8333, 0.3333, 0.4604], ["Si", 0.0, 0.6667, 0.4604], ["Si", 0.0, 0.1667, 0.4604], ["C", 0.1667, 0.6667, 0.4474], ["C", 0.3333, 0.0, 0.4474], ["C", 0.1667, 0.1667, 0.4474], ["C", 0.3333, 0.5, 0.4474], ["C", 0.5, 0.8333, 0.4474], ["C", 0.5, 0.3333, 0.4474], ["C", 0.6667, 0.6667, 0.4474], ["C", 0.8333, 0.0, 0.4474], ["C", 0.6667, 0.1667, 0.4474], ["C", 0.8333, 0.5, 0.4474], ["C", 0.0, 0.8333, 0.4474], ["C", 0.0, 0.3333, 0.4474], ["Si", 0.1667, 0.6667, 0.4086], ["Si", 0.3333, 0.0, 0.4086], ["Si", 0.1667, 0.1667, 0.4086], ["Si", 0.3333, 0.5, 0.4086], ["Si", 0.5, 0.8333, 0.4086], ["Si", 0.5, 0.3333, 0.4086], ["Si", 0.6667, 0.6667, 0.4086], ["Si", 0.8333, 0.0, 0.4086], ["Si", 0.6667, 0.1667, 0.4086], ["Si", 0.8333, 0.5, 0.4086], ["Si", 0.0, 0.8333, 0.4086], ["Si", 0.0, 0.3333, 0.4086], ["C", 1.0, 0.5, 0.3957], ["C", 0.1667, 0.8333, 0.3957], ["C", 0.0, 0.0, 0.3957], ["C", 0.1667, 0.3333, 0.3957], ["C", 0.3333, 0.6667, 0.3957], ["C", 0.3333, 0.1667, 0.3957], ["C", 0.5, 0.5, 0.3957], ["C", 0.6667, 0.8333, 0.3957], ["C", 0.5, 1.0, 0.3957], ["C", 0.6667, 0.3333, 0.3957], ["C", 0.8333, 0.6667, 0.3957], ["C", 0.8333, 0.1667, 0.3957], ["Si", 1.0, 0.5, 0.3568], ["Si", 0.1667, 0.8333, 0.3568], ["Si", 0.0, 0.0, 0.3568], ["Si", 0.1667, 0.3333, 0.3568], ["Si", 0.3333, 0.6667, 0.3568], ["Si", 0.3333, 0.1667, 0.3568], ["Si", 0.5, 0.5, 0.3568], ["Si", 0.6667, 0.8333, 0.3568], ["Si", 0.5, 1.0, 0.3568], ["Si", 0.6667, 0.3333, 0.3568], ["Si", 0.8333, 0.6667, 0.3568], ["Si", 0.8333, 0.1667, 0.3568], ["C", 0.1667, 0.6667, 0.3438], ["C", 0.3333, 0.0, 0.3438], ["C", 0.1667, 0.1667, 0.3438], ["C", 0.3333, 0.5, 0.3438], ["C", 0.5, 0.8333, 0.3438], ["C", 0.5, 0.3333, 0.3438], ["C", 0.6667, 0.6667, 0.3438], ["C", 0.8333, 0.0, 0.3438], ["C", 0.6667, 0.1667, 0.3438], ["C", 0.8333, 0.5, 0.3438], ["C", 0.0, 0.8333, 0.3438], ["C", 0.0, 0.3333, 0.3438], ["H", 0.1667, 0.6667, 0.3217], ["H", 0.3333, 0.0, 0.3217], ["H", 0.1667, 0.1667, 0.3217], ["H", 0.3333, 0.5, 0.3217], ["H", 0.5, 0.8333, 0.3217], ["H", 0.5, 0.3333, 0.3217], ["H", 0.6667, 0.6667, 0.3217], ["H", 0.8333, 0.0, 0.3217], ["H", 0.6667, 0.1667, 0.3217], ["H", 0.8333, 0.5, 0.3217], ["H", 0.0, 0.8333, 0.3217], ["H", 0.0, 0.3333, 0.3217], ["Si", 0.0007, 0.5039, 0.0007], ["Si", 0.1665, 0.837, 0.0004], ["Si", 0.9981, 0.0004, 0.9994], ["Si", 0.1653, 0.335, 0.0001], ["Si", 0.3326, 0.6704, 0.0011], ["Si", 0.3337, 0.1685, 1.0], ["Si", 0.4998, 0.4983, 0.0011], ["Si", 0.6614, 0.8279, 0.9991], ["Si", 0.4999, 0.0014, 0.9994], ["Si", 0.6683, 0.3352, 0.9992], ["Si", 0.8328, 0.6678, 0.0001], ["Si", 0.8323, 0.1677, 0.9995], ["C", 0.1661, 0.6705, 0.0135], ["C", 0.3333, 0.002, 0.0126], ["C", 0.1658, 0.167, 0.0123], ["C", 0.3329, 0.5017, 0.0128], ["C", 0.4999, 0.8356, 0.013], ["C", 0.4999, 0.3318, 0.0131], ["C", 0.6659, 0.6655, 0.0132], ["C", 0.8311, 0.9986, 0.0119], ["C", 0.6659, 0.1677, 0.0124], ["C", 0.8328, 0.5011, 0.0128], ["C", 0.9999, 0.8356, 0.0128], ["C", 0.9993, 0.3352, 0.0128], ["Si", 0.1665, 0.6675, 0.0521], ["Si", 0.3335, 0.0004, 0.0517], ["Si", 0.1664, 0.1665, 0.0516], ["Si", 0.3332, 0.5003, 0.0518], ["Si", 0.5004, 0.8341, 0.0518], ["Si", 0.5001, 0.3327, 0.0519], ["Si", 0.6667, 0.6667, 0.0519], ["Si", 0.8329, 0.9995, 0.0513], ["Si", 0.6664, 0.1668, 0.0515], ["Si", 0.8329, 0.5, 0.0517], ["Si", 1.0, 0.8339, 0.0518], ["Si", 0.9997, 0.3335, 0.0517], ["C", 0.1667, 0.5, 0.0647], ["C", 0.3333, 0.8333, 0.0647], ["C", 0.1667, 1.0, 0.0647], ["C", 0.3333, 0.3333, 0.0647], ["C", 0.5, 0.6667, 0.0647], ["C", 0.5, 0.1667, 0.0647], ["C", 0.6667, 0.5, 0.0647], ["C", 0.8333, 0.8333, 0.0647], ["C", 0.6667, 1.0, 0.0647], ["C", 0.8333, 0.3333, 0.0647], ["C", 0.0, 0.6667, 0.0647], ["C", 0.0, 0.1667, 0.0647], ["Si", 0.1667, 0.5, 0.1036], ["Si", 0.3333, 0.8333, 0.1036], ["Si", 0.1667, 1.0, 0.1036], ["Si", 0.3333, 0.3333, 0.1036], ["Si", 0.5, 0.6667, 0.1036], ["Si", 0.5, 0.1667, 0.1036], ["Si", 0.6667, 0.5, 0.1036], ["Si", 0.8333, 0.8333, 0.1036], ["Si", 0.6667, 1.0, 0.1036], ["Si", 0.8333, 0.3333, 0.1036], ["Si", 0.0, 0.6667, 0.1036], ["Si", 0.0, 0.1667, 0.1036], ["C", 0.1667, 0.6667, 0.1166], ["C", 0.3333, 0.0, 0.1166], ["C", 0.1667, 0.1667, 0.1166], ["C", 0.3333, 0.5, 0.1166], ["C", 0.5, 0.8333, 0.1166], ["C", 0.5, 0.3333, 0.1166], ["C", 0.6667, 0.6667, 0.1166], ["C", 0.8333, 0.0, 0.1166], ["C", 0.6667, 0.1667, 0.1166], ["C", 0.8333, 0.5, 0.1166], ["C", 0.0, 0.8333, 0.1166], ["C", 0.0, 0.3333, 0.1166], ["Si", 0.1667, 0.6667, 0.1555], ["Si", 0.3333, 0.0, 0.1555], ["Si", 0.1667, 0.1667, 0.1555], ["Si", 0.3333, 0.5, 0.1555], ["Si", 0.5, 0.8333, 0.1555], ["Si", 0.5, 0.3333, 0.1555], ["Si", 0.6667, 0.6667, 0.1555], ["Si", 0.8333, 0.0, 0.1555], ["Si", 0.6667, 0.1667, 0.1555], ["Si", 0.8333, 0.5, 0.1555], ["Si", 0.0, 0.8333, 0.1555], ["Si", 0.0, 0.3333, 0.1555], ["C", 1.0, 0.5, 0.1683], ["C", 0.1667, 0.8333, 0.1683], ["C", 0.0, 0.0, 0.1683], ["C", 0.1667, 0.3333, 0.1683], ["C", 0.3333, 0.6667, 0.1683], ["C", 0.3333, 0.1667, 0.1683], ["C", 0.5, 0.5, 0.1683], ["C", 0.6667, 0.8333, 0.1683], ["C", 0.5, 1.0, 0.1683], ["C", 0.6667, 0.3333, 0.1683], ["C", 0.8333, 0.6667, 0.1683], ["C", 0.8333, 0.1667, 0.1683], ["Si", 1.0, 0.5, 0.2073], ["Si", 0.1667, 0.8333, 0.2073], ["Si", 0.0, 0.0, 0.2073], ["Si", 0.1667, 0.3333, 0.2073], ["Si", 0.3333, 0.6667, 0.2073], ["Si", 0.3333, 0.1667, 0.2073], ["Si", 0.5, 0.5, 0.2073], ["Si", 0.6667, 0.8333, 0.2073], ["Si", 0.5, 1.0, 0.2073], ["Si", 0.6667, 0.3333, 0.2073], ["Si", 0.8333, 0.6667, 0.2073], ["Si", 0.8333, 0.1667, 0.2073], ["C", 0.1667, 0.6667, 0.2203], ["C", 0.3333, 0.0, 0.2203], ["C", 0.1667, 0.1667, 0.2203], ["C", 0.3333, 0.5, 0.2203], ["C", 0.5, 0.8333, 0.2203], ["C", 0.5, 0.3333, 0.2203], ["C", 0.6667, 0.6667, 0.2203], ["C", 0.8333, 0.0, 0.2203], ["C", 0.6667, 0.1667, 0.2203], ["C", 0.8333, 0.5, 0.2203], ["C", 0.0, 0.8333, 0.2203], ["C", 0.0, 0.3333, 0.2203], ["H", 0.1667, 0.6667, 0.2423], ["H", 0.3333, 0.0, 0.2423], ["H", 0.1667, 0.1667, 0.2423], ["H", 0.3333, 0.5, 0.2423], ["H", 0.5, 0.8333, 0.2423], ["H", 0.5, 0.3333, 0.2423], ["H", 0.6667, 0.6667, 0.2423], ["H", 0.8333, 0.0, 0.2423], ["H", 0.6667, 0.1667, 0.2423], ["H", 0.8333, 0.5, 0.2423], ["H", 0.0, 0.8333, 0.2423], ["H", 0.0, 0.3333, 0.2423], ["O", 0.0023, 0.9999, 0.9645], ["Sr", 0.4143, 0.2649, 0.8735], ["Hf", 0.5577, 0.6804, 0.7439], ["O", 0.0073, 0.0012, 0.7103], ["O", 0.4868, 0.9936, 0.7247], ["O", 0.8264, 0.8319, 0.9111], ["Sr", 0.0502, 0.9503, 0.7574], ["O", 0.0254, 0.6959, 0.9173], ["Sr", 0.2027, 0.4092, 0.7591], ["O", 0.8462, 0.1875, 0.5974], ["O", 0.6242, 0.8193, 0.7114], ["O", 0.1572, 0.0009, 0.9201], ["O", 0.2138, 0.7039, 0.8571], ["Sr", 0.0217, 0.2132, 0.6934], ["O", 0.4617, 0.4758, 0.7652], ["O", 0.4856, 0.262, 0.6959], ["O", 0.9785, 0.1645, 0.6434], ["Sr", 0.5288, 0.6245, 0.6176], ["O", 0.6089, 0.5555, 0.7188], ["O", 0.1614, 0.327, 0.9665], ["O", 0.489, 0.0028, 0.9655], ["O", 0.9814, 0.7868, 0.865], ["O", 0.6711, 0.345, 0.9654], ["Sr", 0.6925, 0.0074, 0.6303], ["Hf", 0.3572, 0.0201, 0.9381], ["O", 0.6082, 0.4781, 0.6436], ["O", 0.019, 0.7367, 0.7252], ["O", 0.3177, 0.8423, 0.9163], ["O", 0.6337, 0.5287, 0.9123], ["O", 0.8305, 0.2839, 0.7071], ["Sr", 0.9943, 0.5224, 0.6866], ["O", 0.3223, 0.1865, 0.5983], ["Sr", 0.6201, 0.564, 0.8051], ["Hf", 0.1702, 0.6665, 0.9414], ["Sr", 0.9877, 0.0183, 0.8733], ["O", 0.8302, 0.1703, 0.9664], ["O", 0.3384, 0.3298, 0.9188], ["Sr", 0.278, 0.7195, 0.8047], ["O", 0.0022, 0.9965, 0.5977], ["Hf", 0.4849, 0.8548, 0.6903], ["Sr", 0.4546, 0.0573, 0.7714], ["O", 0.0744, 0.5223, 0.7419], ["O", 0.2546, 0.1742, 0.6548], ["O", 0.609, 0.2833, 0.7451], ["Sr", 0.7443, 0.9593, 0.8061], ["O", 0.5055, 0.1895, 0.9175], ["Sr", 0.2304, 0.4942, 0.8738], ["Sr", 0.8938, 0.5379, 0.8424], ["Sr", 0.4155, 0.4434, 0.6752], ["O", 0.6744, 0.8411, 0.597], ["O", 0.7029, 0.7763, 0.7731], ["Sr", 0.4453, 0.6109, 0.9341], ["O", 0.6411, 0.5229, 0.8539], ["O", 0.3231, 0.676, 0.9676], ["O", 0.6701, 0.3511, 0.5984], ["Hf", 0.2028, 0.7284, 0.736], ["O", 0.0011, 0.508, 0.5993], ["O", 0.6438, 0.8086, 0.9661], ["O", 0.1691, 0.8383, 0.5992], ["O", 0.0109, 0.5196, 0.967], ["Hf", 0.7992, 0.5253, 0.6288], ["O", 0.8218, 0.542, 0.7986], ["O", 0.4944, 0.7547, 0.6562], ["O", 0.1689, 0.8442, 0.9656], ["O", 0.4953, 0.678, 0.8854], ["O", 0.9708, 0.3461, 0.8465], ["Hf", 0.153, 0.1899, 0.9377], ["O", 0.2671, 0.7613, 0.6947], ["Hf", 0.1665, 0.8245, 0.881], ["O", 0.2797, 0.3479, 0.7157], ["O", 0.9925, 0.1677, 0.9149], ["Hf", 0.9877, 0.3483, 0.6261], ["Hf", 0.4477, 0.3354, 0.7348], ["O", 0.8304, 0.3616, 0.6454], ["Sr", 0.9086, 0.3434, 0.9319], ["O", 0.8432, 0.6807, 0.9666], ["Hf", 0.6833, 0.6866, 0.8789], ["Sr", 0.7437, 0.9847, 0.9345], ["Sr", 0.8426, 0.5029, 0.7523], ["Hf", 0.6186, 0.1876, 0.7075], ["O", 0.4989, 0.4845, 0.9677], ["O", 0.924, 0.6602, 0.658], ["O", 0.2345, 0.4764, 0.8088], ["Sr", 0.8337, 0.7627, 0.6941], ["O", 0.1357, 0.4679, 0.6541], ["O", 0.5071, 0.0134, 0.6006], ["O", 0.3712, 0.6844, 0.7503], ["O", 0.3006, 0.1426, 0.75], ["Sr", 0.4958, 0.1975, 0.6331], ["Hf", 0.0895, 0.2929, 0.8242], ["Sr", 0.2361, 0.0334, 0.6964], ["O", 0.5095, 0.9286, 0.813], ["O", 0.2181, 0.841, 0.7699], ["Sr", 0.4939, 0.8955, 0.8614], ["O", 0.7387, 0.8661, 0.854], ["O", 0.5648, 0.0504, 0.6718], ["Sr", 0.2351, 0.7232, 0.6318], ["O", 0.1573, 0.3281, 0.599], ["O", 0.3397, 0.6536, 0.5975], ["O", 0.8113, 0.6577, 0.5979], ["O", 0.1928, 0.2515, 0.8538], ["Hf", 0.5393, 0.3727, 0.9386], ["O", 0.3239, 0.0093, 0.8684], ["Hf", 0.9605, 0.8182, 0.9375], ["O", 0.335, 0.1696, 0.965], ["O", 0.9962, 0.144, 0.7954], ["O", 0.164, 0.517, 0.9181], ["Hf", 0.1389, 0.1536, 0.6216]]}, "structure_after_r2scan": {"lattice_angstrom": [[9.228, 5.328, 0.0], [-9.228, 5.328, 0.0], [0.0, 0.0, 48.585]], "sites_fractional": [["Si", 0.0016, 0.5031, 0.5649], ["Si", 0.1674, 0.8347, 0.5665], ["Si", 0.9962, 0.9939, 0.5636], ["Si", 0.1632, 0.329, 0.5642], ["Si", 0.3348, 0.6684, 0.5647], ["Si", 0.3305, 0.1665, 0.5644], ["Si", 0.4999, 0.4977, 0.5543], ["Si", 0.6665, 0.8371, 0.5638], ["Si", 0.5005, 0.0024, 0.567], ["Si", 0.6706, 0.3354, 0.5649], ["Si", 0.8331, 0.6652, 0.5646], ["Si", 0.8336, 0.1684, 0.5638], ["C", 0.1678, 0.6676, 0.5519], ["C", 0.3341, 0.002, 0.5524], ["C", 0.1643, 0.1648, 0.5511], ["C", 0.3312, 0.4971, 0.5511], ["C", 0.4994, 0.8356, 0.5516], ["C", 0.5006, 0.3308, 0.5509], ["C", 0.6666, 0.6675, 0.5507], ["C", 0.8335, 0.001, 0.5509], ["C", 0.6663, 0.1675, 0.5517], ["C", 0.8348, 0.5007, 0.5513], ["C", 0.9986, 0.8302, 0.5513], ["C", 0.0017, 0.3361, 0.5514], ["Si", 0.1668, 0.6675, 0.513], ["Si", 0.3332, 0.9997, 0.5133], ["Si", 0.1655, 0.1655, 0.5124], ["Si", 0.3317, 0.4994, 0.5114], ["Si", 0.4996, 0.835, 0.5129], ["Si", 0.5002, 0.3315, 0.5114], ["Si", 0.6677, 0.6679, 0.5113], ["Si", 0.8331, 0.0005, 0.5124], ["Si", 0.6664, 0.1665, 0.5129], ["Si", 0.8346, 0.5001, 0.5126], ["Si", 0.0003, 0.8323, 0.5127], ["Si", 0.0001, 0.3337, 0.5125], ["C", 0.1667, 0.5, 0.4994], ["C", 0.3333, 0.8333, 0.4994], ["C", 0.1667, 1.0, 0.4994], ["C", 0.3333, 0.3333, 0.4994], ["C", 0.5, 0.6667, 0.4994], ["C", 0.5, 0.1667, 0.4994], ["C", 0.6667, 0.5, 0.4994], ["C", 0.8333, 0.8333, 0.4994], ["C", 0.6667, 1.0, 0.4994], ["C", 0.8333, 0.3333, 0.4994], ["C", 0.0, 0.6667, 0.4994], ["C", 0.0, 0.1667, 0.4994], ["Si", 0.1667, 0.5, 0.4604], ["Si", 0.3333, 0.8333, 0.4604], ["Si", 0.1667, 1.0, 0.4604], ["Si", 0.3333, 0.3333, 0.4604], ["Si", 0.5, 0.6667, 0.4604], ["Si", 0.5, 0.1667, 0.4604], ["Si", 0.6667, 0.5, 0.4604], ["Si", 0.8333, 0.8333, 0.4604], ["Si", 0.6667, 1.0, 0.4604], ["Si", 0.8333, 0.3333, 0.4604], ["Si", 0.0, 0.6667, 0.4604], ["Si", 0.0, 0.1667, 0.4604], ["C", 0.1667, 0.6667, 0.4474], ["C", 0.3333, 0.0, 0.4474], ["C", 0.1667, 0.1667, 0.4474], ["C", 0.3333, 0.5, 0.4474], ["C", 0.5, 0.8333, 0.4474], ["C", 0.5, 0.3333, 0.4474], ["C", 0.6667, 0.6667, 0.4474], ["C", 0.8333, 0.0, 0.4474], ["C", 0.6667, 0.1667, 0.4474], ["C", 0.8333, 0.5, 0.4474], ["C", 0.0, 0.8333, 0.4474], ["C", 0.0, 0.3333, 0.4474], ["Si", 0.1667, 0.6667, 0.4086], ["Si", 0.3333, 0.0, 0.4086], ["Si", 0.1667, 0.1667, 0.4086], ["Si", 0.3333, 0.5, 0.4086], ["Si", 0.5, 0.8333, 0.4086], ["Si", 0.5, 0.3333, 0.4086], ["Si", 0.6667, 0.6667, 0.4086], ["Si", 0.8333, 0.0, 0.4086], ["Si", 0.6667, 0.1667, 0.4086], ["Si", 0.8333, 0.5, 0.4086], ["Si", 0.0, 0.8333, 0.4086], ["Si", 0.0, 0.3333, 0.4086], ["C", 1.0, 0.5, 0.3957], ["C", 0.1667, 0.8333, 0.3957], ["C", 0.0, 0.0, 0.3957], ["C", 0.1667, 0.3333, 0.3957], ["C", 0.3333, 0.6667, 0.3957], ["C", 0.3333, 0.1667, 0.3957], ["C", 0.5, 0.5, 0.3957], ["C", 0.6667, 0.8333, 0.3957], ["C", 0.5, 1.0, 0.3957], ["C", 0.6667, 0.3333, 0.3957], ["C", 0.8333, 0.6667, 0.3957], ["C", 0.8333, 0.1667, 0.3957], ["Si", 1.0, 0.5, 0.3568], ["Si", 0.1667, 0.8333, 0.3568], ["Si", 0.0, 0.0, 0.3568], ["Si", 0.1667, 0.3333, 0.3568], ["Si", 0.3333, 0.6667, 0.3568], ["Si", 0.3333, 0.1667, 0.3568], ["Si", 0.5, 0.5, 0.3568], ["Si", 0.6667, 0.8333, 0.3568], ["Si", 0.5, 1.0, 0.3568], ["Si", 0.6667, 0.3333, 0.3568], ["Si", 0.8333, 0.6667, 0.3568], ["Si", 0.8333, 0.1667, 0.3568], ["C", 0.1667, 0.6667, 0.3438], ["C", 0.3333, 0.0, 0.3438], ["C", 0.1667, 0.1667, 0.3438], ["C", 0.3333, 0.5, 0.3438], ["C", 0.5, 0.8333, 0.3438], ["C", 0.5, 0.3333, 0.3438], ["C", 0.6667, 0.6667, 0.3438], ["C", 0.8333, 0.0, 0.3438], ["C", 0.6667, 0.1667, 0.3438], ["C", 0.8333, 0.5, 0.3438], ["C", 0.0, 0.8333, 0.3438], ["C", 0.0, 0.3333, 0.3438], ["H", 0.1667, 0.6667, 0.3217], ["H", 0.3333, 0.0, 0.3217], ["H", 0.1667, 0.1667, 0.3217], ["H", 0.3333, 0.5, 0.3217], ["H", 0.5, 0.8333, 0.3217], ["H", 0.5, 0.3333, 0.3217], ["H", 0.6667, 0.6667, 0.3217], ["H", 0.8333, 0.0, 0.3217], ["H", 0.6667, 0.1667, 0.3217], ["H", 0.8333, 0.5, 0.3217], ["H", 0.0, 0.8333, 0.3217], ["H", 0.0, 0.3333, 0.3217], ["Si", 0.9998, 0.5018, 0.0014], ["Si", 0.1666, 0.8346, 0.0005], ["Si", 0.9983, 0.9994, 0.9992], ["Si", 0.1664, 0.3331, 1.0], ["Si", 0.3332, 0.6674, 0.0013], ["Si", 0.334, 0.1667, 1.0], ["Si", 0.5, 0.4974, 0.0011], ["Si", 0.662, 0.8281, 0.999], ["Si", 0.5003, 0.9998, 0.9999], ["Si", 0.6685, 0.3343, 0.9999], ["Si", 0.8332, 0.6666, 0.0002], ["Si", 0.8329, 0.1682, 0.9991], ["C", 0.1667, 0.6686, 0.0135], ["C", 0.3332, 0.0004, 0.0127], ["C", 0.1661, 0.1652, 0.0123], ["C", 0.3333, 0.4997, 0.0129], ["C", 0.4999, 0.8338, 0.013], ["C", 0.5, 0.3309, 0.0131], ["C", 0.6664, 0.6653, 0.013], ["C", 0.8318, 0.9989, 0.0116], ["C", 0.6665, 0.1669, 0.0126], ["C", 0.8327, 0.5004, 0.0132], ["C", 0.0002, 0.8346, 0.0126], ["C", 0.0003, 0.334, 0.0127], ["Si", 0.1667, 0.6673, 0.0521], ["Si", 0.3333, 0.0001, 0.0518], ["Si", 0.1664, 0.166, 0.0516], ["Si", 0.3332, 0.4999, 0.0519], ["Si", 0.5003, 0.8337, 0.0518], ["Si", 0.5, 0.3325, 0.0519], ["Si", 0.6667, 0.6665, 0.0517], ["Si", 0.8329, 0.9995, 0.0511], ["Si", 0.6666, 0.1666, 0.0515], ["Si", 0.8329, 0.4999, 0.0519], ["Si", 0.0, 0.8338, 0.0517], ["Si", 0.9999, 0.3332, 0.0517], ["C", 0.1667, 0.5, 0.0647], ["C", 0.3333, 0.8333, 0.0647], ["C", 0.1667, 1.0, 0.0647], ["C", 0.3333, 0.3333, 0.0647], ["C", 0.5, 0.6667, 0.0647], ["C", 0.5, 0.1667, 0.0647], ["C", 0.6667, 0.5, 0.0647], ["C", 0.8333, 0.8333, 0.0647], ["C", 0.6667, 1.0, 0.0647], ["C", 0.8333, 0.3333, 0.0647], ["C", 0.0, 0.6667, 0.0647], ["C", 0.0, 0.1667, 0.0647], ["Si", 0.1667, 0.5, 0.1036], ["Si", 0.3333, 0.8333, 0.1036], ["Si", 0.1667, 1.0, 0.1036], ["Si", 0.3333, 0.3333, 0.1036], ["Si", 0.5, 0.6667, 0.1036], ["Si", 0.5, 0.1667, 0.1036], ["Si", 0.6667, 0.5, 0.1036], ["Si", 0.8333, 0.8333, 0.1036], ["Si", 0.6667, 1.0, 0.1036], ["Si", 0.8333, 0.3333, 0.1036], ["Si", 0.0, 0.6667, 0.1036], ["Si", 0.0, 0.1667, 0.1036], ["C", 0.1667, 0.6667, 0.1166], ["C", 0.3333, 0.0, 0.1166], ["C", 0.1667, 0.1667, 0.1166], ["C", 0.3333, 0.5, 0.1166], ["C", 0.5, 0.8333, 0.1166], ["C", 0.5, 0.3333, 0.1166], ["C", 0.6667, 0.6667, 0.1166], ["C", 0.8333, 0.0, 0.1166], ["C", 0.6667, 0.1667, 0.1166], ["C", 0.8333, 0.5, 0.1166], ["C", 0.0, 0.8333, 0.1166], ["C", 0.0, 0.3333, 0.1166], ["Si", 0.1667, 0.6667, 0.1555], ["Si", 0.3333, 0.0, 0.1555], ["Si", 0.1667, 0.1667, 0.1555], ["Si", 0.3333, 0.5, 0.1555], ["Si", 0.5, 0.8333, 0.1555], ["Si", 0.5, 0.3333, 0.1555], ["Si", 0.6667, 0.6667, 0.1555], ["Si", 0.8333, 0.0, 0.1555], ["Si", 0.6667, 0.1667, 0.1555], ["Si", 0.8333, 0.5, 0.1555], ["Si", 0.0, 0.8333, 0.1555], ["Si", 0.0, 0.3333, 0.1555], ["C", 1.0, 0.5, 0.1683], ["C", 0.1667, 0.8333, 0.1683], ["C", 0.0, 0.0, 0.1683], ["C", 0.1667, 0.3333, 0.1683], ["C", 0.3333, 0.6667, 0.1683], ["C", 0.3333, 0.1667, 0.1683], ["C", 0.5, 0.5, 0.1683], ["C", 0.6667, 0.8333, 0.1683], ["C", 0.5, 1.0, 0.1683], ["C", 0.6667, 0.3333, 0.1683], ["C", 0.8333, 0.6667, 0.1683], ["C", 0.8333, 0.1667, 0.1683], ["Si", 1.0, 0.5, 0.2073], ["Si", 0.1667, 0.8333, 0.2073], ["Si", 0.0, 0.0, 0.2073], ["Si", 0.1667, 0.3333, 0.2073], ["Si", 0.3333, 0.6667, 0.2073], ["Si", 0.3333, 0.1667, 0.2073], ["Si", 0.5, 0.5, 0.2073], ["Si", 0.6667, 0.8333, 0.2073], ["Si", 0.5, 1.0, 0.2073], ["Si", 0.6667, 0.3333, 0.2073], ["Si", 0.8333, 0.6667, 0.2073], ["Si", 0.8333, 0.1667, 0.2073], ["C", 0.1667, 0.6667, 0.2203], ["C", 0.3333, 0.0, 0.2203], ["C", 0.1667, 0.1667, 0.2203], ["C", 0.3333, 0.5, 0.2203], ["C", 0.5, 0.8333, 0.2203], ["C", 0.5, 0.3333, 0.2203], ["C", 0.6667, 0.6667, 0.2203], ["C", 0.8333, 0.0, 0.2203], ["C", 0.6667, 0.1667, 0.2203], ["C", 0.8333, 0.5, 0.2203], ["C", 0.0, 0.8333, 0.2203], ["C", 0.0, 0.3333, 0.2203], ["H", 0.1667, 0.6667, 0.2423], ["H", 0.3333, 0.0, 0.2423], ["H", 0.1667, 0.1667, 0.2423], ["H", 0.3333, 0.5, 0.2423], ["H", 0.5, 0.8333, 0.2423], ["H", 0.5, 0.3333, 0.2423], ["H", 0.6667, 0.6667, 0.2423], ["H", 0.8333, 0.0, 0.2423], ["H", 0.6667, 0.1667, 0.2423], ["H", 0.8333, 0.5, 0.2423], ["H", 0.0, 0.8333, 0.2423], ["H", 0.0, 0.3333, 0.2423], ["O", 0.0016, 0.9975, 0.9641], ["Sr", 0.424, 0.2388, 0.8744], ["Hf", 0.5537, 0.6196, 0.7445], ["O", 0.0181, 0.9631, 0.7097], ["O", 0.5486, 0.9557, 0.7248], ["O", 0.8333, 0.8171, 0.9108], ["Sr", 0.0677, 0.9079, 0.7554], ["O", 0.0313, 0.6907, 0.9172], ["Sr", 0.2021, 0.3532, 0.7578], ["O", 0.843, 0.178, 0.597], ["O", 0.5948, 0.7203, 0.707], ["O", 0.1642, 0.9992, 0.9207], ["O", 0.2377, 0.6765, 0.8578], ["Sr", 0.0497, 0.1828, 0.69], ["O", 0.462, 0.4183, 0.7642], ["O", 0.5012, 0.2222, 0.6939], ["O", 0.9805, 0.1519, 0.642], ["Sr", 0.5254, 0.6059, 0.6156], ["O", 0.6379, 0.5075, 0.7222], ["O", 0.1669, 0.3231, 0.9665], ["O", 0.4895, 0.9993, 0.9662], ["O", 0.0068, 0.7658, 0.8629], ["O", 0.6717, 0.3432, 0.966], ["Sr", 0.692, 0.9943, 0.6295], ["Hf", 0.3576, 0.0084, 0.9386], ["O", 0.6266, 0.481, 0.6448], ["O", 0.0176, 0.6887, 0.7261], ["O", 0.3239, 0.8278, 0.9179], ["O", 0.6472, 0.5129, 0.9137], ["O", 0.8473, 0.2367, 0.7018], ["Sr", 0.9882, 0.487, 0.6859], ["O", 0.3289, 0.1873, 0.5979], ["Sr", 0.5973, 0.5134, 0.8069], ["Hf", 0.1678, 0.6519, 0.9422], ["Sr", 0.9999, 0.989, 0.8739], ["O", 0.8328, 0.1753, 0.9658], ["O", 0.3416, 0.3284, 0.9178], ["Sr", 0.2943, 0.6741, 0.8048], ["O", 0.0002, 0.9883, 0.5971], ["Hf", 0.4854, 0.8125, 0.6904], ["Sr", 0.4732, 0.0051, 0.7686], ["O", 0.065, 0.467, 0.744], ["O", 0.2432, 0.1406, 0.6544], ["O", 0.6224, 0.2347, 0.7433], ["Sr", 0.762, 0.9211, 0.8049], ["O", 0.5103, 0.1809, 0.9187], ["Sr", 0.2226, 0.4479, 0.8786], ["Sr", 0.9008, 0.514, 0.8417], ["Sr", 0.4577, 0.4682, 0.6785], ["O", 0.6704, 0.8291, 0.5966], ["O", 0.6936, 0.7255, 0.7735], ["Sr", 0.4654, 0.6246, 0.9351], ["O", 0.6494, 0.4932, 0.8557], ["O", 0.3239, 0.666, 0.9676], ["O", 0.668, 0.3477, 0.598], ["Hf", 0.196, 0.6709, 0.7374], ["O", 0.9963, 0.4996, 0.5993], ["O", 0.6468, 0.8121, 0.9659], ["O", 0.17, 0.8346, 0.5992], ["O", 0.005, 0.5156, 0.9677], ["Hf", 0.8102, 0.518, 0.6274], ["O", 0.8028, 0.4966, 0.7997], ["O", 0.4891, 0.7201, 0.6551], ["O", 0.1686, 0.8384, 0.9655], ["O", 0.501, 0.6498, 0.8852], ["O", 0.0034, 0.3408, 0.8437], ["Hf", 0.1572, 0.1879, 0.9374], ["O", 0.2733, 0.7325, 0.6974], ["Hf", 0.1853, 0.7963, 0.8804], ["O", 0.3024, 0.3201, 0.7145], ["O", 0.0036, 0.1624, 0.9125], ["Hf", 0.9875, 0.3345, 0.6252], ["Hf", 0.4615, 0.2859, 0.7322], ["O", 0.8251, 0.3434, 0.6443], ["Sr", 0.8667, 0.3509, 0.9336], ["O", 0.845, 0.6775, 0.9666], ["Hf", 0.6884, 0.6598, 0.8798], ["Sr", 0.7722, 0.9901, 0.9348], ["Sr", 0.8341, 0.4667, 0.7536], ["Hf", 0.6394, 0.1467, 0.7055], ["O", 0.4983, 0.4828, 0.9676], ["O", 0.9484, 0.6474, 0.6563], ["O", 0.2727, 0.4389, 0.8074], ["Sr", 0.8436, 0.7243, 0.6944], ["O", 0.1342, 0.4561, 0.653], ["O", 0.5089, 0.01, 0.6004], ["O", 0.3679, 0.6299, 0.7503], ["O", 0.3141, 0.0845, 0.7444], ["Sr", 0.5017, 0.1899, 0.6333], ["Hf", 0.1132, 0.2685, 0.8237], ["Sr", 0.2448, 0.9949, 0.693], ["O", 0.5252, 0.8885, 0.8112], ["O", 0.2257, 0.7919, 0.7703], ["Sr", 0.5077, 0.8619, 0.8598], ["O", 0.7484, 0.8354, 0.8538], ["O", 0.555, 0.0067, 0.6711], ["Sr", 0.229, 0.7111, 0.6314], ["O", 0.1578, 0.321, 0.5988], ["O", 0.3392, 0.6486, 0.5972], ["O", 0.8122, 0.652, 0.5977], ["O", 0.2022, 0.2182, 0.8543], ["Hf", 0.5327, 0.3619, 0.9398], ["O", 0.3436, 0.9827, 0.8686], ["Hf", 0.9703, 0.8126, 0.9382], ["O", 0.3376, 0.1662, 0.9649], ["O", 0.015, 0.1195, 0.7951], ["O", 0.1387, 0.4978, 0.9183], ["Hf", 0.1421, 0.1413, 0.6204]]}, "definitions": "The barrier for holes is the channel's valence edge less the insulator's, and that for electrons is the insulator's conduction edge less the channel's. By our own rule, the glass's valence edge passes over one filled level for every 20 anions, which in oxides usually puts it 0.2 to 0.7 eV under the highest, and with nitrogen can put it further. Its conduction edge passes over up to as many empty levels that are spread over fewer than ten atoms.", "run_times": ["r²SCAN and HSE06 on the channel's crystal (8 atoms): 8 s on 16 vCPUs (Intel Xeon).", "melt, quench and vibrations of the glass with PET-MAD, 6 runs (101 atoms): 1,459 to 1,551 s each on 4 vCPUs (AMD EPYC).", "r²SCAN relaxation of the glass in the DFT code, 6 runs (101 atoms): 190 to 636 s each on 16 vCPUs (AMD EPYC, Intel Xeon).", "levels of the glass in the DFT code, once with HSE06 and twice with dielectric-dependent PBE0, 6 runs (101 atoms): 449 to 887 s each on 16 vCPUs (AMD EPYC, Intel Xeon).", "melt and quench of the insulator on the channel with PET-MAD, 10 runs (276 atoms): 640 to 2,003 s each on 16 vCPUs (AMD EPYC, Intel Xeon).", "r²SCAN relaxation of the stack in the DFT code, 10 runs (372 atoms): 292 to 755 s each on 16 vCPUs (AMD EPYC, Intel Xeon)."]}